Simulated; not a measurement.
{"formula": "LiMgPd2Al2", "space_group": "P-3m1", "property": "optical response and colour of a metal", "method": {"name": "r²SCAN", "program": "dft", "known_error": "In our tests on 21 metals, its reflectance near 633 nm missed the measured one by 4 percentage points in the median, but by 19 to 28 in copper, TiN and AuAl₂, and in an earlier test by 38 in VN."}, "notes": ["The spectrum is that of independent particles, without local fields or spin–orbit coupling. The free electrons' damping isn't calculated, but taken as 0.1 eV. The transitions between bands are smeared by 0.1 eV, and their lifetimes, which would smooth peaks and dips, are left out.", "A reflectance is a flat surface's at normal incidence, and the colour is that of its mirror reflection in daylight. They and ε are means over polarisations. The film is free-standing and has that mean ε, and the sunlight is AM1.5G. The sphere is far smaller than the wavelength, and a value for a range is a mean over photon energy. The dip is the lowest clear local minimum from 390 to 750 nm, and its place is only rough.", "The lowest plasmon is taken as the first energy at which ε₁ rises through zero with an ε₂ under 2, or under 5 if that zero is sharp. The strongest peak of energy loss can lie far higher."], "values": {"unscreened_plasma_energy_of_free_electrons_eV": 5.99, "least_unscreened_plasma_energy_over_polarisations_eV": 5.79, "polarisation_of_plasmon_and_onset": "none, as they are those of the mean ε", "lowest_plasmon_eV": 2.46, "interband_onset_eV": null, "width_of_clear_window_above_plasmon_eV": 0.0, "reflectance_percent": {"450 nm": 36, "550 nm": 59, "633 nm": 74, "650 nm": 75}, "permittivity_at_633_nm": {"ε1": -12, "ε2": 8.4}, "dip_in_reflectance": {"wavelength_nm": 480, "reflectance_percent": 31}, "interband_ε2": {"0.5 eV": 41, "0.75 eV": 29, "1 eV": 24, "1.25 eV": 35, "1.5 eV": 24, "2 eV": 7.4, "3 eV": 12, "5 eV": 5.9}, "plasmonic_quality_−ε1/ε2_at_633_nm": 1.4, "colour_CIELAB": {"L*": 81, "a*": 9, "b*": 25, "C*": 26}, "sunlight_absorbed_by_an_opaque_piece_percent": 34, "daylight_through_a_10_nm_film_percent": 53, "width_of_hyperbolic_range_eV": 0.0, "absorption_of_a_small_sphere_in_water_um2_per_um3": {"400 to 700 nm": 25, "700 to 1350 nm": 4.1}, "mean_interband_ε2_from_800_to_2500_nm": 30}, "structure": {"cell": {"a": 4.372, "c": 5.298}, "sites": [["Li", "1a", 0, 0, 0], ["Mg", "1b", 0, 0, 0.5], ["Pd", "2d", "1/3", "2/3", 0.318], ["Al", "2d", "1/3", "2/3", 0.8306]], "relaxed_in": "r²SCAN", "starting_structure": "a calculated one from the Alexandria database"}, "ground_state": {"method": "r²SCAN", "program": "dft", "energy_above_hull_meV_per_atom": 0, "magnetic_order": "none"}, "notes_on_the_results": {"notes": ["The free electrons' plasma energy is 5.99 eV (6.1 across c and 5.8 along c). With the transitions between bands, the lowest plasmon lies at 2.46 eV, where the mean ε₁ rises through zero and ε₂, with the free electrons' part, is 4.3. With such a loss a zero counts only if its width is under a fifth of its energy, and this one's width is 0.29 eV, which depends on the assumed damping. By axis, the lowest plasmons are: 2.58 eV across c and 2.32 eV along c.", "Up to 8 eV, the mean ε₂ of the transitions between bands has local peaks of 41 at 0.5 eV, 36 at 1.2 eV and 13 at 3.2 eV. It is already over 1 at 0.3 eV, the lowest energy that is looked at, so no onset is given. It is over 1 at the plasmon, so no clear window, in which it would stay under 1, opens there.", "At 633 nm, depending on the polarisation, it reflects 75% across c and 71% along c, a contrast of 4 points.", "Between 0.5 and 5 eV, a small sphere of it in water absorbs with its most prominent peak at 2.42 eV, where its cross-section for each volume is 47 μm² per μm³ and ε is −3.5 + 4.1i for the polarisation that absorbs most. By 5 eV that cross-section has risen further, to 89. The sphere's plasmon needs ε₁ near −3.5 and a small ε₂.", "From 2.98 eV to 3.63 eV, ε₁ is negative for one polarisation and positive for another, and that is the widest of several such stretches. But to count as hyperbolic it has to be larger in size than ε₂ in both, and no such range is 0.05 eV wide. Within that stretch it comes nearest at 3.18 eV, where ε is 2.1 + 10i across c and −3.8 + 18i along c."]}, "run_times": {"this_property": ["r²SCAN single point with independent-particle optics (6 atoms, 800 k-points, 67 bands, k·p interpolation between the k-points): 23 s on 4 vCPUs (AMD EPYC)."]}}